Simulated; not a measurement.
{"formula": "V3Ge", "space_group": "Pm-3n", "property": "a calculation that gave no result", "of": "relaxed structure and ground state", "method": {"name": "r²SCAN-L", "program": "VASP 6.6.1", "in_general": "The crystal is relaxed with density functional theory in VASP, a plane-wave PAW code, using r²SCAN-L, a meta-GGA functional that takes the density's Laplacian in place of the orbitals' kinetic energy, with spin. DFT starts from a learned potential's guess (PET-MAD or PET-OMat) where that lies near the starting structure, and from the starting structure too where the guess goes far. A few collinear magnetic orders are tried wherever a moment survives, and the relaxation keeps the starting symmetry unless such an order lowers it. All this is at 0 K, for perfectly ordered crystals, without zero-point energy, spin–orbit coupling, a Hubbard U or long-range dispersion forces. VASP gives the energies, forces and stresses, and our own optimiser moves the atoms and the cell, with the stress corrected for the finite cutoff. With moments it converges badly in VASP at these settings. In our tests on 16 small magnets a tenth of its runs failed, and only four crystals had a result after four or more hours on 16 CPUs. Four elements that it doesn't take here converged in it to energies that seem too low by over 0.1 eV per atom, and a compound could do the same."}, "notes": ["Its times may leave out other runs that it had begun."], "structure": {"relaxed_in": null, "starting_structure": "a measured one from the Crystallography Open Database", "before_relaxation": {"space_group": "Pm-3n", "cell": {"a": 4.775}, "sites": [["V", "6c", 0.25, 0, 0.5], ["Ge", "2a", 0, 0, 0]]}}, "notes_on_the_results": {"notes": ["The electrons settled in another state when the bands were calculated."]}, "run_times": {"this_calculation": ["VASP, r²SCAN-L single point, 8 runs (8 atoms): from 74 s (256 k-points, light settings) to 40 min (500 k-points, spin-polarised) on 4 vCPUs, summing to 96 min.", "VASP, r²SCAN-L single point, 3 runs (16 atoms, 128 k-points, spin-polarised, light settings): 8.6 to 16 min each on 16 vCPUs (AMD EPYC), summing to 38 min.", "The learned potential PET-OMat, finite-difference Hessian to precondition DFT's relaxation, 2 runs (8 atoms): 9 to 13 s each on 4 vCPUs.", "VASP, r²SCAN-L relaxation, 2 runs (8 atoms, 256 k-points, spin-polarised): 46 min (4 steps) and 64 min (6 steps) on 16 vCPUs (AMD EPYC).", "VASP, r²SCAN-L single point with band energies, 2 runs (8 atoms, 500 k-points, bands at 72 k-points, spin-polarised): 8.2 to 11 min each on 16 vCPUs (AMD EPYC).", "Together these used 51 vCPU-hours."]}}